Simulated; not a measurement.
{"material": "PtZn on AlP(001)", "family": "metallic compounds on III–V and II–VI semiconductors", "design": {"semiconductor": "AlP", "face": "(001)", "contact": "PtZn"}, "name": "PtZn on AlP(001)", "semiconductor": "AlP", "semiconductor_face": "(001)", "contact": "PtZn", "contact_structure": "relaxed from COD 1522602", "contact_space_group": "P4/mmm", "spin": "none, so any magnetic order is left out", "terminating_element": null, "segregated_element": null, "method": "Periodic cells of alternating semiconductor and contact, each with two interfaces and its own orientation of the contact, which takes the strain. The learned potential PET-MAD chose each cell's endings and arrangement. Our DFT code then relaxed all but the semiconductor's middle in r²SCAN (PAW, 480 eV). A barrier joins r²SCAN's Fermi level to the bulk's HSE06 band edges through the electrostatic potential in that middle, with spin–orbit coupling in the valence edge. It and the interface energy are means of the cell's two interfaces. The interface energy is against the bulk semiconductor and the strained contact, whose strain energy is the learned potential's, at the chemical potentials given, which are in the middle of any range that is left free, and against the pure element for any added atoms. That with no reservoir has each cell at the potentials that favour it least, of those that the two crystals allow. A relaxation has settled once its forces are under 0.12 eV/Å and the next step promises under 0.03 eV, or once they are under 0.35 eV/Å and two steps have gained under 0.03 eV.", "check_against_measurements": {"summary": "This method failed its comparison with measurements on such contacts. Against 47 published barriers of cleanly laid contacts on III–V crystals, nearly all pure metals and two on an antimony-covered face, it was 0.30 eV off (root mean square), and 0.19 eV too low on average. The difference between two contacts on one crystal was 0.22 eV off, which is worse than the 0.17 eV of predicting none, though the difference between two semiconductors under one metal did beat that. These compounds, the ordered alloys and interface energies are unchecked. So these values are this method's, and aren't known to be a real contact's.", "properties": {}}, "notes": ["every interface is clean and at 0 K; the search lets the outer 3 to 4 Å of each crystal mix, which for a reactive metal can take up most or all of the contact, as that may be only 11 Å thick", "the search is short and can miss the lowest arrangement, and the barriers have no image lowering or band bending", "the k-mesh is shifted to leave out the zone's centre, so states at a band's very edge aren't sampled; a negative barrier means that the Fermi level lies in the band, and its size is rough", "VASP supplied the band edges' small steps from the k-mesh to the true extrema, and the spin–orbit shift"], "caution": "Some of these results are doubtful; see the notes after them.", "electron_barrier_eV": 0.65, "hole_barrier_eV": 1.61, "hse06_band_gap_eV": 2.26, "interface_energy_J_per_m2": 0.58, "interface_energy_with_no_reservoir_J_per_m2": 1.76, "values_are": "means over the cells", "cells_without_a_result": 0, "barrier_standard_error_eV": 0.23, "barrier_standard_error_is": "from these cells' scatter", "chemical_potentials_against_the_elements_eV": {"Al": -0.75, "P": -0.75, "Pt": -0.63, "Zn": -0.63}, "cells": [{"contact_face": "(001)", "contact_strains_percent": [1.0, 1.0], "area_angstrom2": 74.9, "formula": "Al53P45Pt45Zn36", "electron_barrier_eV": 1.01, "hole_barrier_eV": 1.25, "interface_energy_J_per_m2": 0.59, "rough_electron_barriers_at_the_semiconductors_upper_and_lower_faces_from_the_field_in_its_middle_eV": [0.89, 1.13], "k_mesh": [4, 4, 1], "largest_force_eV_per_angstrom": 0.037, "relaxation_settled": true, "thickest_mixed_layer_angstrom": 0.0, "contact_atoms": 81, "contact_atoms_over_3.6_angstrom_from_the_semiconductors": 53, "structure_from_the_learned_potential": {"lattice_angstrom": [[3.869, 7.738, 0.0], [-7.738, 3.869, 0.0], [-1.377, 0.035, 42.373]], "species": ["Zn", "Zn", "Zn", "Zn", "Zn", "Zn", "Zn", "Zn", "Zn", "Pt", "Pt", "Pt", "Pt", "Pt", "Pt", "Pt", "Pt", "Pt", "Al", "Al", "Al", "Al", "Al", "Al", "P", "P", "P", "P", "P", "Al", "Al", "Al", "Al", "Al", "P", "P", "P", "P", "P", "Al", "Al", "Al", "Al", "Al", "P", "P", "P", "P", "P", "Al", "Al", "Al", "Al", "Al", "P", "P", "P", "P", "P", "Al", "Al", "Al", "Al", "Al", "P", "P", "P", "P", "P", "Al", "Al", "Al", "Al", "Al", "P", "P", "P", "P", "P", "Al", "Al", "Al", "Al", "Al", "P", "P", "P", "P", "P", "Al", "Al", "Al", "Al", "Al", "P", "P", "P", "P", "P", "Al", "Al", "Al", "Al", "Al", "P", "P", "P", "P", "P", "Al", "Al", "Al", "Al", "Al", "Al", "Al", "Pt", "Pt", "Pt", "Pt", "Pt", "Pt", "Pt", "Pt", "Pt", "Zn", "Zn", "Zn", "Zn", "Zn", "Zn", "Zn", "Zn", "Zn", "Pt", "Pt", "Pt", "Pt", "Pt", "Pt", "Pt", "Pt", "Pt", "Zn", "Zn", "Zn", "Zn", "Zn", "Zn", "Zn", "Zn", "Zn", "Pt", "Pt", "Pt", "Pt", "Pt", "Pt", "Pt", "Pt", "Pt", "Zn", "Zn", "Zn", "Zn", "Zn", "Zn", "Zn", "Zn", "Zn", "Pt", "Pt", "Pt", "Pt", "Pt", "Pt", "Pt", "Pt", "Pt"], "cartesian_positions_angstrom": [[-1.939, 7.742, -15.391], [0.669, 6.376, -15.389], [-4.54, 9.101, -15.39], [-3.198, 5.097, -15.347], [-4.549, 2.639, -15.349], [-0.58, 3.882, -15.327], [-7.159, 3.854, -15.331], [-1.869, 1.302, -15.31], [-5.873, 6.432, -15.31], [-0.024, 8.39, -13.847], [-3.849, 7.083, -13.846], [0.0, 1.932, -13.578], [-2.462, 3.266, -13.523], [-2.698, 9.665, -13.538], [-1.174, 5.806, -13.543], [-5.278, 4.463, -13.522], [2.44, 7.092, -13.505], [1.427, 4.508, -13.506], [-3.283, 5.257, -12.268], [-4.454, 2.475, -12.264], [-7.408, 3.87, -11.885], [-0.334, 3.867, -11.884], [0.385, 7.339, -11.722], [-4.248, 8.137, -11.721], [-0.002, 1.934, -10.43], [-3.867, 9.864, -10.217], [-0.003, 5.613, -10.216], [-0.008, 9.335, -10.226], [-3.861, 6.138, -10.23], [-1.891, 1.91, -8.975], [-5.849, 5.829, -8.977], [-1.932, 9.596, -8.87], [-1.939, 5.882, -8.872], [1.935, 5.805, -8.847], [-5.786, 3.875, -7.592], [-1.951, 3.865, -7.592], [-5.804, 7.717, -7.521], [1.936, 7.761, -7.52], [-1.935, 7.738, -7.437], [0.021, 7.746, -6.132], [-3.868, 3.869, -6.182], [-3.89, 7.731, -6.132], [0.024, -0.0, -6.176], [-0.024, 3.87, -6.176], [0.0, 9.673, -4.788], [-3.869, 5.804, -4.788], [-3.869, 9.673, -4.788], [0.0, 1.935, -4.788], [0.0, 5.804, -4.788], [1.935, 5.804, -3.42], [-1.935, 1.935, -3.42], [-1.935, 5.804, -3.42], [-1.935, 9.673, -3.42], [-5.804, 5.804, -3.42], [1.935, 7.738, -2.052], [-1.935, 3.869, -2.052], [-1.935, 7.738, -2.052], [-5.804, 3.869, -2.052], [1.935, 3.869, -2.052], [-3.869, 7.738, -0.684], [0.0, 0.0, -0.684], [0.0, 3.869, -0.684], [0.0, 7.738, -0.684], [-3.869, 3.869, -0.684], [-3.869, 9.673, 0.684], [0.0, 1.935, 0.684], [0.0, 5.804, 0.684], [-3.869, 1.935, 0.684], [-3.869, 5.804, 0.684], [-1.935, 5.804, 2.052], [-1.935, 9.673, 2.052], [-5.804, 5.804, 2.052], [1.935, 5.804, 2.052], [-1.935, 1.935, 2.052], [-1.935, 7.738, 3.42], [-5.804, 3.869, 3.42], [1.935, 3.869, 3.42], [1.935, 7.738, 3.42], [-1.935, 3.869, 3.42], [0.0, 3.869, 4.788], [0.0, 7.738, 4.788], [-3.869, 3.869, 4.788], [-3.869, 7.738, 4.788], [0.0, 0.0, 4.788], [0.002, 5.806, 6.166], [-3.876, 1.93, 6.15], [-3.882, 5.808, 6.152], [-3.873, 9.671, 6.178], [0.018, 1.934, 6.155], [-1.929, 1.915, 7.488], [-1.951, 5.824, 7.508], [-1.925, 9.679, 7.54], [-5.796, 5.812, 7.546], [1.927, 5.784, 7.556], [-1.939, 3.86, 8.819], [1.936, 7.748, 8.894], [-5.753, 3.881, 8.919], [-1.962, 7.74, 8.918], [-5.817, 7.72, 8.975], [-7.712, 3.852, 10.229], [-0.005, 7.73, 10.264], [-0.097, 3.84, 10.26], [-3.778, 3.906, 10.27], [-3.874, 7.772, 10.348], [-0.238, 9.706, 11.571], [-0.247, 1.87, 11.594], [0.151, 5.759, 11.615], [-3.53, 5.823, 11.64], [-3.948, 9.759, 11.777], [-1.521, 6.19, 13.205], [-2.038, 10.044, 13.273], [1.841, 5.303, 13.305], [3.162, 7.871, 13.402], [0.634, 9.204, 13.621], [0.494, 2.66, 13.629], [-4.45, 5.286, 13.669], [-6.495, 4.448, 14.85], [1.234, 7.138, 14.886], [-1.386, 8.288, 14.903], [-5.276, 7.228, 14.972], [-0.124, 4.634, 15.012], [-3.944, 9.674, 15.055], [-3.981, 3.248, 15.143], [-1.363, 1.984, 15.189], [-2.681, 5.828, 15.311], [3.153, 7.732, 16.797], [-2.044, 10.311, 16.811], [0.597, 2.634, 16.815], [-3.332, 7.82, 16.819], [1.828, 5.234, 16.82], [0.515, 9.016, 16.837], [-0.664, 6.511, 16.853], [-2.001, 3.891, 16.854], [-4.681, 5.217, 16.858], [-1.37, 1.953, 18.482], [-6.552, 4.539, 18.502], [-3.971, 3.253, 18.496], [1.22, 7.134, 18.537], [-3.964, 9.711, 18.546], [-1.389, 8.414, 18.524], [-0.078, 4.551, 18.535], [-5.258, 7.151, 18.511], [-2.668, 5.848, 18.486], [-2.03, 3.903, 20.196], [0.556, 2.609, 20.222], [-4.604, 5.2, 20.2], [0.555, 9.07, 20.219], [3.138, 7.779, 20.241], [-2.023, 10.354, 20.223], [-0.74, 6.483, 20.227], [1.846, 5.194, 20.25], [-3.318, 7.765, 20.227], [-1.381, 1.976, 21.905], [-6.527, 4.547, 21.917], [-3.96, 3.267, 21.904], [1.196, 7.131, 21.928], [-3.949, 9.704, 21.934], [-1.384, 8.42, 21.926], [-0.095, 4.546, 21.922], [-5.242, 7.12, 21.929], [-2.675, 5.835, 21.913], [-2.035, 3.9, 23.609], [0.563, 2.603, 23.612], [-4.609, 5.187, 23.637], [0.544, 9.08, 23.611], [3.142, 7.783, 23.605], [-2.007, 10.358, 23.634], [-0.748, 6.488, 23.62], [1.851, 5.185, 23.618], [-3.312, 7.767, 23.646], [-1.379, 1.968, 25.296], [-6.553, 4.552, 25.345], [-3.94, 3.253, 25.352], [1.197, 7.146, 25.287], [-3.958, 9.723, 25.302], [-1.363, 8.426, 25.358], [-0.084, 4.529, 25.292], [-5.263, 7.116, 25.357], [-2.668, 5.82, 25.314]]}, "structure_relaxed_in_r2scan": {"lattice_angstrom": [[3.869, 7.738, 0.0], [-7.738, 3.869, 0.0], [-1.37, 0.034, 42.317]], "species": ["Zn", "Zn", "Zn", "Zn", "Zn", "Zn", "Zn", "Zn", "Zn", "Pt", "Pt", "Pt", "Pt", "Pt", "Pt", "Pt", "Pt", "Pt", "Al", "Al", "Al", "Al", "Al", "Al", "P", "P", "P", "P", "P", "Al", "Al", "Al", "Al", "Al", "P", "P", "P", "P", "P", "Al", "Al", "Al", "Al", "Al", "P", "P", "P", "P", "P", "Al", "Al", "Al", "Al", "Al", "P", "P", "P", "P", "P", "Al", "Al", "Al", "Al", "Al", "P", "P", "P", "P", "P", "Al", "Al", "Al", "Al", "Al", "P", "P", "P", "P", "P", "Al", "Al", "Al", "Al", "Al", "P", "P", "P", "P", "P", "Al", "Al", "Al", "Al", "Al", "P", "P", "P", "P", "P", "Al", "Al", "Al", "Al", "Al", "P", "P", "P", "P", "P", "Al", "Al", "Al", "Al", "Al", "Al", "Al", "Pt", "Pt", "Pt", "Pt", "Pt", "Pt", "Pt", "Pt", "Pt", "Zn", "Zn", "Zn", "Zn", "Zn", "Zn", "Zn", "Zn", "Zn", "Pt", "Pt", "Pt", "Pt", "Pt", "Pt", "Pt", "Pt", "Pt", "Zn", "Zn", "Zn", "Zn", "Zn", "Zn", "Zn", "Zn", "Zn", "Pt", "Pt", "Pt", "Pt", "Pt", "Pt", "Pt", "Pt", "Pt", "Zn", "Zn", "Zn", "Zn", "Zn", "Zn", "Zn", "Zn", "Zn", "Pt", "Pt", "Pt", "Pt", "Pt", "Pt", "Pt", "Pt", "Pt"], "cartesian_positions_angstrom": [[-1.945, 7.741, -15.349], [0.664, 6.369, -15.358], [-4.54, 9.111, -15.363], [-3.201, 5.088, -15.299], [-4.554, 2.648, -15.302], [-0.578, 3.887, -15.283], [-7.168, 3.85, -15.29], [-1.87, 1.313, -15.271], [-5.888, 6.424, -15.269], [-0.023, 8.393, -13.842], [-3.862, 7.082, -13.844], [-0.007, 1.936, -13.551], [-2.447, 3.265, -13.475], [-2.701, 9.653, -13.507], [-1.178, 5.819, -13.51], [-5.304, 4.47, -13.474], [2.437, 7.099, -13.496], [1.424, 4.517, -13.486], [-3.299, 5.262, -12.27], [-4.454, 2.477, -12.27], [-7.417, 3.867, -11.886], [-0.333, 3.874, -11.884], [0.394, 7.319, -11.739], [-4.27, 8.145, -11.735], [-0.001, 1.936, -10.44], [-3.862, 9.862, -10.224], [-0.003, 5.609, -10.218], [-0.012, 9.316, -10.233], [-3.855, 6.154, -10.227], [-1.896, 1.912, -8.991], [-5.844, 5.825, -8.991], [-1.929, 9.594, -8.878], [-1.938, 5.88, -8.873], [1.936, 5.802, -8.854], [-5.787, 3.875, -7.598], [-1.95, 3.862, -7.596], [-5.806, 7.713, -7.528], [1.938, 7.762, -7.53], [-1.933, 7.739, -7.44], [0.024, 7.747, -6.138], [-3.869, 3.869, -6.19], [-3.891, 7.73, -6.138], [0.023, -0.001, -6.184], [-0.022, 3.87, -6.183], [0.0, 9.673, -4.788], [-3.869, 5.804, -4.788], [-3.869, 9.673, -4.788], [0.0, 1.935, -4.788], [0.0, 5.804, -4.788], [1.935, 5.804, -3.42], [-1.935, 1.935, -3.42], [-1.935, 5.804, -3.42], [-1.935, 9.673, -3.42], [-5.804, 5.804, -3.42], [1.935, 7.738, -2.052], [-1.935, 3.869, -2.052], [-1.935, 7.738, -2.052], [-5.804, 3.869, -2.052], [1.935, 3.869, -2.052], [-3.869, 7.738, -0.684], [0.0, 0.0, -0.684], [0.0, 3.869, -0.684], [0.0, 7.738, -0.684], [-3.869, 3.869, -0.684], [-3.869, 9.673, 0.684], [0.0, 1.935, 0.684], [0.0, 5.804, 0.684], [-3.869, 1.935, 0.684], [-3.869, 5.804, 0.684], [-1.935, 5.804, 2.052], [-1.935, 9.673, 2.052], [-5.804, 5.804, 2.052], [1.935, 5.804, 2.052], [-1.935, 1.935, 2.052], [-1.935, 7.738, 3.42], [-5.804, 3.869, 3.42], [1.935, 3.869, 3.42], [1.935, 7.738, 3.42], [-1.935, 3.869, 3.42], [0.0, 3.869, 4.788], [0.0, 7.738, 4.788], [-3.869, 3.869, 4.788], [-3.869, 7.738, 4.788], [0.0, 0.0, 4.788], [0.003, 5.806, 6.169], [-3.878, 1.93, 6.153], [-3.885, 5.809, 6.153], [-3.872, 9.672, 6.182], [0.018, 1.935, 6.159], [-1.932, 1.915, 7.495], [-1.954, 5.828, 7.511], [-1.925, 9.679, 7.551], [-5.798, 5.813, 7.555], [1.927, 5.787, 7.564], [-1.951, 3.864, 8.818], [1.934, 7.75, 8.903], [-5.754, 3.883, 8.929], [-1.963, 7.74, 8.925], [-5.821, 7.723, 8.981], [-7.713, 3.861, 10.242], [-0.007, 7.732, 10.278], [-0.108, 3.845, 10.258], [-3.782, 3.917, 10.29], [-3.876, 7.764, 10.358], [-0.254, 9.712, 11.588], [-0.277, 1.882, 11.596], [0.152, 5.753, 11.622], [-3.504, 5.83, 11.662], [-3.942, 9.758, 11.782], [-1.49, 6.187, 13.239], [-2.052, 10.03, 13.288], [1.854, 5.312, 13.299], [3.16, 7.852, 13.416], [0.633, 9.209, 13.638], [0.507, 2.629, 13.64], [-4.455, 5.287, 13.683], [-6.486, 4.421, 14.842], [1.22, 7.131, 14.875], [-1.389, 8.288, 14.913], [-5.279, 7.241, 14.954], [-0.127, 4.619, 14.999], [-3.948, 9.664, 15.081], [-3.968, 3.253, 15.156], [-1.361, 1.984, 15.194], [-2.685, 5.825, 15.315], [3.146, 7.727, 16.777], [-2.032, 10.302, 16.801], [0.608, 2.628, 16.8], [-3.332, 7.811, 16.812], [1.817, 5.233, 16.802], [0.511, 9.006, 16.827], [-0.659, 6.503, 16.847], [-1.993, 3.892, 16.843], [-4.689, 5.226, 16.846], [-1.372, 1.956, 18.464], [-6.557, 4.533, 18.475], [-3.966, 3.255, 18.48], [1.223, 7.129, 18.516], [-3.965, 9.708, 18.524], [-1.39, 8.409, 18.512], [-0.079, 4.547, 18.518], [-5.255, 7.156, 18.5], [-2.67, 5.844, 18.482], [-2.023, 3.904, 20.186], [0.562, 2.597, 20.204], [-4.616, 5.206, 20.181], [0.55, 9.064, 20.2], [3.138, 7.772, 20.227], [-2.021, 10.349, 20.205], [-0.727, 6.476, 20.214], [1.843, 5.205, 20.24], [-3.321, 7.767, 20.218], [-1.385, 1.973, 21.887], [-6.527, 4.539, 21.912], [-3.959, 3.275, 21.888], [1.194, 7.139, 21.938], [-3.946, 9.702, 21.946], [-1.388, 8.41, 21.917], [-0.087, 4.537, 21.923], [-5.245, 7.126, 21.929], [-2.674, 5.835, 21.905], [-2.034, 3.9, 23.604], [0.564, 2.59, 23.605], [-4.613, 5.184, 23.625], [0.539, 9.092, 23.598], [3.145, 7.784, 23.607], [-1.994, 10.359, 23.628], [-0.747, 6.477, 23.611], [1.849, 5.193, 23.618], [-3.31, 7.762, 23.645], [-1.382, 1.969, 25.28], [-6.55, 4.552, 25.352], [-3.941, 3.256, 25.353], [1.189, 7.155, 25.283], [-3.95, 9.722, 25.294], [-1.363, 8.424, 25.342], [-0.079, 4.522, 25.286], [-5.261, 7.112, 25.344], [-2.67, 5.82, 25.305]]}}, {"contact_face": "(001)", "contact_strains_percent": [-4.2, -4.2], "area_angstrom2": 59.9, "formula": "Al40P32Pt32Zn24", "electron_barrier_eV": 0.23, "hole_barrier_eV": 2.03, "interface_energy_J_per_m2": 0.32, "k_mesh": [4, 4, 1], "largest_force_eV_per_angstrom": 0.051, "relaxation_settled": true, "thickest_mixed_layer_angstrom": 0.0, "contact_atoms": 56, "contact_atoms_over_3.6_angstrom_from_the_semiconductors": 36, "structure_from_the_learned_potential": {"lattice_angstrom": [[7.738, 0.0, 0.0], [0.0, 7.738, 0.0], [-1.941, -1.936, 37.021]], "species": ["Zn", "Zn", "Zn", "Zn", "Zn", "Zn", "Zn", "Zn", "Pt", "Pt", "Pt", "Pt", "Pt", "Pt", "Pt", "Pt", "Al", "Al", "Al", "Al", "Al", "Al", "P", "P", "P", "P", "Al", "Al", "Al", "Al", "P", "P", "P", "P", "Al", "Al", "Al", "Al", "P", "P", "P", "P", "Al", "Al", "Al", "Al", "P", "P", "P", "P", "Al", "Al", "Al", "Al", "P", "P", "P", "P", "Al", "Al", "Al", "Al", "P", "P", "P", "P", "Al", "Al", "Al", "Al", "P", "P", "P", "P", "Al", "Al", "Al", "Al", "P", "P", "P", "P", "Al", "Al", "Al", "Al", "Al", "Al", "Pt", "Pt", "Pt", "Pt", "Pt", "Pt", "Pt", "Pt", "Zn", "Zn", "Zn", "Zn", "Zn", "Zn", "Zn", "Zn", "Pt", "Pt", "Pt", "Pt", "Pt", "Pt", "Pt", "Pt", "Zn", "Zn", "Zn", "Zn", "Zn", "Zn", "Zn", "Zn", "Pt", "Pt", "Pt", "Pt", "Pt", "Pt", "Pt", "Pt"], "cartesian_positions_angstrom": [[7.713, 3.874, -15.534], [7.713, 7.744, -15.533], [3.902, 3.875, -15.534], [3.902, 7.744, -15.532], [1.939, 1.94, -15.532], [1.939, 5.808, -15.532], [5.808, 5.808, -15.498], [5.808, 1.942, -15.498], [0.013, 5.808, -13.74], [0.013, 1.939, -13.74], [3.866, 5.808, -13.739], [3.866, 1.939, -13.739], [1.938, 7.742, -13.635], [1.938, 3.873, -13.635], [5.81, 7.742, -13.328], [5.81, 3.873, -13.328], [0.23, 7.743, -11.894], [3.648, 3.875, -11.895], [0.23, 3.873, -11.894], [3.648, 7.744, -11.896], [5.809, 5.808, -11.906], [5.809, 1.939, -11.906], [-0.006, 1.936, -10.294], [3.876, 1.938, -10.298], [-0.006, 5.806, -10.294], [3.876, 5.807, -10.298], [1.936, 1.939, -8.885], [1.936, 5.809, -8.886], [5.803, 1.934, -8.846], [5.804, 5.804, -8.846], [1.936, 0.004, -7.542], [1.936, 3.874, -7.542], [5.804, 3.869, -7.513], [5.804, -0.0, -7.513], [3.869, 3.87, -6.136], [3.868, 0.0, -6.136], [0.001, 3.87, -6.136], [0.002, 0.0, -6.136], [3.869, 5.804, -4.788], [3.869, 1.935, -4.788], [0.0, 5.804, -4.788], [0.0, 1.935, -4.788], [5.804, 1.935, -3.42], [5.804, 5.804, -3.42], [1.935, 1.935, -3.42], [1.935, 5.804, -3.42], [5.804, 3.869, -2.052], [5.804, 0.0, -2.052], [1.935, 3.869, -2.052], [1.935, 0.0, -2.052], [0.0, 0.0, -0.684], [0.0, 3.869, -0.684], [3.869, 0.0, -0.684], [3.869, 3.869, -0.684], [0.0, 1.935, 0.684], [0.0, 5.804, 0.684], [3.869, 1.935, 0.684], [3.869, 5.804, 0.684], [1.935, 5.804, 2.052], [1.935, 1.935, 2.052], [5.804, 5.804, 2.052], [5.804, 1.935, 2.052], [1.935, 0.0, 3.42], [1.935, 3.869, 3.42], [5.804, 0.0, 3.42], [5.804, 3.869, 3.42], [3.869, 3.869, 4.788], [3.869, 0.0, 4.788], [7.738, 3.869, 4.788], [7.738, 0.0, 4.788], [3.866, 5.803, 6.192], [3.871, 1.934, 6.162], [7.735, 5.803, 6.191], [7.741, 1.934, 6.162], [5.807, 1.934, 7.497], [1.938, 1.934, 7.496], [5.8, 5.803, 7.538], [1.931, 5.803, 7.537], [5.8, 3.859, 8.948], [1.933, 7.743, 8.948], [5.802, 7.743, 8.948], [1.931, 3.859, 8.948], [3.865, 7.515, 10.55], [7.734, 7.515, 10.55], [3.864, 4.092, 10.552], [7.733, 4.092, 10.552], [5.796, 1.934, 10.568], [1.926, 1.934, 10.568], [7.729, 1.935, 11.989], [3.86, 1.935, 11.989], [3.861, 5.804, 12.287], [7.73, 5.804, 12.287], [5.797, 3.878, 12.394], [1.928, 3.878, 12.394], [5.796, 7.73, 12.395], [1.928, 7.73, 12.395], [5.796, 1.936, 14.156], [1.929, 1.936, 14.156], [5.795, 5.805, 14.19], [1.928, 5.805, 14.19], [3.862, 0.029, 14.192], [7.732, 3.843, 14.19], [7.732, 0.029, 14.19], [3.862, 3.843, 14.192], [3.864, 1.936, 15.992], [1.929, 0.006, 16.009], [3.864, 5.805, 15.992], [1.929, 3.865, 16.01], [7.734, 1.936, 15.99], [5.8, 0.006, 16.009], [7.733, 5.805, 15.989], [5.8, 3.865, 16.01], [5.803, 1.937, 17.841], [3.865, -0.001, 17.836], [5.803, 5.806, 17.835], [3.865, 3.875, 17.837], [1.926, 1.937, 17.841], [7.734, -0.001, 17.844], [1.926, 5.806, 17.835], [7.734, 3.875, 17.845], [3.867, 1.936, 19.679], [1.938, 0.001, 19.668], [3.867, 5.806, 19.683], [1.938, 3.872, 19.668], [7.736, 1.936, 19.683], [5.796, 0.001, 19.667], [7.736, 5.806, 19.687], [5.796, 3.872, 19.667]]}, "structure_relaxed_in_r2scan": {"lattice_angstrom": [[7.738, 0.0, 0.0], [0.0, 7.738, 0.0], [-1.94, -1.934, 37.008]], "species": ["Zn", "Zn", "Zn", "Zn", "Zn", "Zn", "Zn", "Zn", "Pt", "Pt", "Pt", "Pt", "Pt", "Pt", "Pt", "Pt", "Al", "Al", "Al", "Al", "Al", "Al", "P", "P", "P", "P", "Al", "Al", "Al", "Al", "P", "P", "P", "P", "Al", "Al", "Al", "Al", "P", "P", "P", "P", "Al", "Al", "Al", "Al", "P", "P", "P", "P", "Al", "Al", "Al", "Al", "P", "P", "P", "P", "Al", "Al", "Al", "Al", "P", "P", "P", "P", "Al", "Al", "Al", "Al", "P", "P", "P", "P", "Al", "Al", "Al", "Al", "P", "P", "P", "P", "Al", "Al", "Al", "Al", "Al", "Al", "Pt", "Pt", "Pt", "Pt", "Pt", "Pt", "Pt", "Pt", "Zn", "Zn", "Zn", "Zn", "Zn", "Zn", "Zn", "Zn", "Pt", "Pt", "Pt", "Pt", "Pt", "Pt", "Pt", "Pt", "Zn", "Zn", "Zn", "Zn", "Zn", "Zn", "Zn", "Zn", "Pt", "Pt", "Pt", "Pt", "Pt", "Pt", "Pt", "Pt"], "cartesian_positions_angstrom": [[7.7, 3.871, -15.549], [7.702, 7.74, -15.554], [3.911, 3.871, -15.549], [3.909, 7.74, -15.554], [1.937, 1.935, -15.562], [1.937, 5.806, -15.562], [5.806, 5.808, -15.518], [5.806, 1.934, -15.518], [0.025, 5.803, -13.742], [0.025, 1.937, -13.742], [3.849, 5.803, -13.742], [3.849, 1.938, -13.742], [1.937, 7.74, -13.646], [1.937, 3.871, -13.633], [5.806, 7.74, -13.372], [5.806, 3.87, -13.365], [0.215, 7.739, -11.927], [3.664, 3.87, -11.923], [0.208, 3.87, -11.923], [3.658, 7.74, -11.927], [5.806, 5.808, -11.975], [5.806, 1.933, -11.975], [-0.002, 1.934, -10.303], [3.872, 1.934, -10.304], [-0.002, 5.805, -10.304], [3.872, 5.805, -10.304], [1.935, 1.935, -8.905], [1.935, 5.804, -8.905], [5.804, 1.936, -8.87], [5.804, 5.802, -8.87], [1.935, 0.0, -7.54], [1.935, 3.869, -7.54], [5.804, 3.869, -7.511], [5.804, -0.0, -7.515], [3.866, 3.869, -6.159], [3.866, -0.0, -6.16], [0.004, 3.869, -6.159], [0.003, 0.0, -6.16], [3.869, 5.804, -4.788], [3.869, 1.935, -4.788], [0.0, 5.804, -4.788], [0.0, 1.935, -4.788], [5.804, 1.935, -3.42], [5.804, 5.804, -3.42], [1.935, 1.935, -3.42], [1.935, 5.804, -3.42], [5.804, 3.869, -2.052], [5.804, 0.0, -2.052], [1.935, 3.869, -2.052], [1.935, 0.0, -2.052], [0.0, 0.0, -0.684], [0.0, 3.869, -0.684], [3.869, 0.0, -0.684], [3.869, 3.869, -0.684], [0.0, 1.935, 0.684], [0.0, 5.804, 0.684], [3.869, 1.935, 0.684], [3.869, 5.804, 0.684], [1.935, 5.804, 2.052], [1.935, 1.935, 2.052], [5.804, 5.804, 2.052], [5.804, 1.935, 2.052], [1.935, 0.0, 3.42], [1.935, 3.869, 3.42], [5.804, 0.0, 3.42], [5.804, 3.869, 3.42], [3.869, 3.869, 4.788], [3.869, 0.0, 4.788], [7.738, 3.869, 4.788], [7.738, 0.0, 4.788], [3.868, 5.804, 6.17], [3.869, 1.935, 6.148], [7.737, 5.804, 6.17], [7.738, 1.935, 6.151], [5.802, 1.935, 7.51], [1.935, 1.935, 7.509], [5.802, 5.804, 7.539], [1.933, 5.804, 7.539], [5.801, 3.869, 8.945], [1.931, 7.74, 8.945], [5.802, 7.74, 8.945], [1.93, 3.869, 8.945], [3.865, 7.532, 10.567], [7.734, 7.525, 10.572], [3.864, 4.078, 10.568], [7.734, 4.085, 10.572], [5.801, 1.936, 10.617], [1.927, 1.936, 10.617], [7.733, 1.936, 12.015], [3.864, 1.936, 12.01], [3.864, 5.805, 12.28], [7.733, 5.805, 12.293], [5.797, 3.892, 12.388], [1.931, 3.892, 12.388], [5.797, 7.718, 12.388], [1.931, 7.718, 12.388], [5.801, 1.936, 14.166], [1.928, 1.936, 14.166], [5.8, 5.806, 14.21], [1.928, 5.806, 14.21], [3.864, 0.042, 14.197], [7.733, 3.833, 14.202], [7.733, 0.04, 14.202], [3.864, 3.831, 14.197], [3.864, 1.936, 16.003], [1.93, 0.014, 16.013], [3.864, 5.806, 15.982], [1.93, 3.859, 16.013], [7.734, 1.937, 15.997], [5.798, 0.014, 16.013], [7.734, 5.806, 15.989], [5.798, 3.859, 16.013], [5.808, 1.937, 17.834], [3.865, -0.006, 17.823], [5.801, 5.806, 17.829], [3.865, 3.88, 17.823], [1.922, 1.937, 17.834], [7.734, 0.0, 17.828], [1.928, 5.806, 17.829], [7.734, 3.873, 17.828], [3.865, 1.937, 19.653], [1.942, 0.003, 19.644], [3.865, 5.806, 19.659], [1.942, 3.871, 19.644], [7.734, 1.937, 19.675], [5.788, 0.003, 19.644], [7.734, 5.806, 19.668], [5.788, 3.871, 19.644]]}}, {"contact_face": "(101)", "contact_strains_percent": [1.0, -3.8], "area_angstrom2": 74.9, "formula": "Al47P40Pt38Zn34", "electron_barrier_eV": 0.7, "hole_barrier_eV": 1.56, "interface_energy_J_per_m2": 0.83, "rough_electron_barriers_at_the_semiconductors_upper_and_lower_faces_from_the_field_in_its_middle_eV": [0.8, 0.61], "depth_of_the_deepest_atom_whose_bonding_differs_from_the_bulks_angstrom": 4.0, "k_mesh": [4, 4, 1], "largest_force_eV_per_angstrom": 0.06, "relaxation_settled": true, "thickest_mixed_layer_angstrom": 2.8, "contact_atoms": 72, "contact_atoms_over_3.6_angstrom_from_the_semiconductors": 40, "structure_from_the_learned_potential": {"lattice_angstrom": [[3.869, 7.738, 0.0], [-7.738, 3.869, 0.0], [-1.819, -0.839, 37.636]], "species": ["Zn", "Zn", "Zn", "Zn", "Zn", "Zn", "Pt", "Pt", "Pt", "Pt", "Pt", "Pt", "Pt", "Al", "Pt", "Zn", "Zn", "Zn", "Zn", "Pt", "Zn", "Pt", "Pt", "Pt", "Al", "Al", "Al", "Al", "Al", "Pt", "P", "P", "P", "P", "P", "Al", "Al", "Al", "Al", "Al", "P", "P", "P", "P", "P", "Al", "Al", "Al", "Al", "Al", "P", "P", "P", "P", "P", "Al", "Al", "Al", "Al", "Al", "P", "P", "P", "P", "P", "Al", "Al", "Al", "Al", "Al", "P", "P", "P", "P", "P", "Al", "Al", "Al", "Al", "Al", "P", "P", "P", "P", "P", "Al", "Al", "Al", "Al", "Al", "P", "P", "P", "P", "P", "Al", "Al", "Al", "Al", "Al", "P", "P", "P", "P", "P", "Al", "Al", "Pt", "Al", "Al", "Al", "Pt", "Pt", "Pt", "Zn", "Zn", "Pt", "Zn", "Zn", "Pt", "Zn", "Pt", "Al", "Pt", "Pt", "Pt", "Pt", "Pt", "Zn", "Pt", "Zn", "Zn", "Zn", "Zn", "Zn", "Zn", "Zn", "Zn", "Zn", "Zn", "Zn", "Pt", "Pt", "Pt", "Pt", "Pt", "Pt", "Zn", "Zn", "Zn", "Zn", "Zn", "Zn", "Pt", "Pt", "Pt", "Pt", "Pt", "Pt"], "cartesian_positions_angstrom": [[-3.936, 5.073, -16.106], [1.235, 5.695, -16.12], [-1.398, 10.134, -16.058], [-0.098, 3.057, -16.086], [2.496, 8.246, -16.058], [-2.675, 7.62, -15.986], [-2.676, 2.779, -16.271], [-3.957, 9.857, -16.25], [-1.362, 5.357, -16.234], [-5.25, 7.292, -16.224], [-6.53, 4.692, -16.198], [-0.095, 7.922, -16.207], [-4.579, 3.787, -14.001], [-0.711, 6.567, -14.09], [0.618, 4.352, -13.908], [-3.232, 1.547, -14.054], [-3.183, 10.946, -14.022], [-4.517, 8.586, -14.006], [-1.953, 3.996, -14.0], [-0.61, 1.684, -13.78], [-5.823, 6.0, -13.882], [-3.241, 6.324, -13.667], [1.832, 6.96, -13.688], [-1.67, 8.643, -12.922], [-3.555, 4.191, -11.808], [3.271, 7.735, -11.75], [-0.272, 3.814, -11.724], [0.352, 7.602, -11.7], [-3.519, 7.69, -11.587], [-2.165, 2.034, -11.2], [-0.676, 9.818, -11.046], [0.201, 1.871, -10.406], [-4.04, 9.678, -10.351], [-0.075, 5.752, -10.28], [-3.87, 5.849, -10.159], [-2.043, 9.703, -9.048], [1.852, 5.757, -8.909], [-1.923, 5.824, -8.84], [-1.708, 1.934, -8.833], [-5.791, 5.812, -8.794], [-1.92, 7.81, -7.571], [1.925, 7.718, -7.543], [-5.799, 3.821, -7.558], [-1.928, 3.864, -7.508], [1.921, 3.88, -7.483], [-0.006, 7.756, -6.16], [-3.876, 3.855, -6.15], [-3.845, 7.75, -6.156], [-0.001, -0.012, -6.158], [-0.005, 3.87, -6.121], [0.0, 9.673, -4.788], [-3.869, 5.804, -4.788], [-3.869, 9.673, -4.788], [0.0, 1.935, -4.788], [0.0, 5.804, -4.788], [1.935, 5.804, -3.42], [-1.935, 1.935, -3.42], [-1.935, 5.804, -3.42], [-1.935, 9.673, -3.42], [-5.804, 5.804, -3.42], [1.935, 7.738, -2.052], [-1.935, 3.869, -2.052], [-1.935, 7.738, -2.052], [-5.804, 3.869, -2.052], [1.935, 3.869, -2.052], [-3.869, 7.738, -0.684], [0.0, 0.0, -0.684], [0.0, 3.869, -0.684], [0.0, 7.738, -0.684], [-3.869, 3.869, -0.684], [-3.869, 9.673, 0.684], [0.0, 1.935, 0.684], [0.0, 5.804, 0.684], [-3.869, 1.935, 0.684], [-3.869, 5.804, 0.684], [-1.935, 5.804, 2.052], [-1.935, 9.673, 2.052], [-5.804, 5.804, 2.052], [1.935, 5.804, 2.052], [-1.935, 1.935, 2.052], [-1.935, 7.738, 3.42], [-5.804, 3.869, 3.42], [1.935, 3.869, 3.42], [1.935, 7.738, 3.42], [-1.935, 3.869, 3.42], [0.0, 3.869, 4.788], [0.0, 7.738, 4.788], [-3.869, 3.869, 4.788], [-3.869, 7.738, 4.788], [0.0, 0.0, 4.788], [-0.02, 5.825, 6.189], [-3.886, 1.932, 6.174], [-3.826, 5.789, 6.152], [-3.882, 9.695, 6.162], [0.024, 1.912, 6.153], [-5.748, 5.738, 7.481], [-1.92, 1.83, 7.483], [1.925, 5.902, 7.534], [-1.964, 9.731, 7.536], [-1.939, 5.784, 7.592], [1.929, 3.867, 8.705], [-1.959, 3.717, 8.887], [-2.126, 7.802, 8.948], [-5.764, 3.884, 8.982], [1.903, 7.784, 9.025], [0.156, 3.771, 10.207], [-4.115, 7.932, 10.289], [-1.51, 5.618, 10.283], [0.061, 0.471, 10.348], [-0.19, 7.839, 10.355], [-3.81, 3.452, 10.368], [0.87, 2.345, 12.059], [-0.253, 9.492, 12.209], [-5.282, 8.774, 12.27], [-0.23, 4.702, 12.615], [-4.21, 6.484, 12.601], [-2.856, 4.336, 12.491], [-1.584, 2.045, 12.618], [-5.42, 4.041, 12.67], [-1.593, 7.008, 12.556], [1.09, 7.174, 12.693], [3.655, 7.48, 12.611], [-2.8, 9.193, 12.714], [-0.833, 3.338, 14.847], [0.473, 5.873, 14.873], [-3.378, 7.822, 14.856], [-2.127, 10.422, 14.878], [1.785, 8.479, 14.867], [-5.994, 7.498, 14.595], [-4.693, 5.274, 14.9], [-3.418, 2.986, 14.687], [-7.254, 4.994, 14.71], [-0.781, 8.185, 14.728], [-2.112, 5.578, 14.737], [-4.724, 10.037, 14.773], [-5.422, 4.013, 17.128], [-1.545, 2.08, 17.094], [-2.845, 9.159, 17.118], [1.04, 7.232, 17.086], [-4.12, 6.594, 17.123], [-0.265, 4.642, 17.1], [-0.248, 9.492, 16.943], [-4.114, 11.426, 16.962], [-1.532, 6.905, 16.955], [-5.408, 8.819, 16.961], [-2.839, 4.329, 16.958], [-6.694, 6.269, 16.937], [-3.751, 3.174, 19.155], [0.12, 1.24, 19.182], [-1.173, 8.332, 19.158], [2.706, 6.404, 19.17], [-2.452, 5.76, 19.168], [1.4, 3.812, 19.168], [1.402, 8.655, 19.312], [-2.47, 10.594, 19.325], [0.12, 6.088, 19.286], [-3.763, 8.011, 19.354], [-1.184, 3.498, 19.313], [-5.043, 5.447, 19.331]]}, "structure_relaxed_in_r2scan": {"lattice_angstrom": [[3.869, 7.738, 0.0], [-7.738, 3.869, 0.0], [-1.952, -0.77, 37.619]], "species": ["Zn", "Zn", "Zn", "Zn", "Zn", "Zn", "Pt", "Pt", "Pt", "Pt", "Pt", "Pt", "Pt", "Al", "Pt", "Zn", "Zn", "Zn", "Zn", "Pt", "Zn", "Pt", "Pt", "Pt", "Al", "Al", "Al", "Al", "Al", "Pt", "P", "P", "P", "P", "P", "Al", "Al", "Al", "Al", "Al", "P", "P", "P", "P", "P", "Al", "Al", "Al", "Al", "Al", "P", "P", "P", "P", "P", "Al", "Al", "Al", "Al", "Al", "P", "P", "P", "P", "P", "Al", "Al", "Al", "Al", "Al", "P", "P", "P", "P", "P", "Al", "Al", "Al", "Al", "Al", "P", "P", "P", "P", "P", "Al", "Al", "Al", "Al", "Al", "P", "P", "P", "P", "P", "Al", "Al", "Al", "Al", "Al", "P", "P", "P", "P", "P", "Al", "Al", "Pt", "Al", "Al", "Al", "Pt", "Pt", "Pt", "Zn", "Zn", "Pt", "Zn", "Zn", "Pt", "Zn", "Pt", "Al", "Pt", "Pt", "Pt", "Pt", "Pt", "Zn", "Pt", "Zn", "Zn", "Zn", "Zn", "Zn", "Zn", "Zn", "Zn", "Zn", "Zn", "Zn", "Pt", "Pt", "Pt", "Pt", "Pt", "Pt", "Zn", "Zn", "Zn", "Zn", "Zn", "Zn", "Pt", "Pt", "Pt", "Pt", "Pt", "Pt"], "cartesian_positions_angstrom": [[-3.971, 5.078, -16.082], [1.204, 5.694, -16.119], [-1.433, 10.129, -16.026], [-0.121, 3.057, -16.082], [2.472, 8.249, -16.072], [-2.687, 7.643, -15.947], [-2.704, 2.785, -16.213], [-3.995, 9.857, -16.242], [-1.406, 5.352, -16.169], [-5.27, 7.292, -16.219], [-6.56, 4.693, -16.173], [-0.104, 7.922, -16.163], [-4.597, 3.792, -13.963], [-0.698, 6.549, -14.068], [0.624, 4.343, -13.908], [-3.223, 1.535, -14.02], [-3.194, 10.918, -14.024], [-4.51, 8.575, -13.995], [-1.952, 3.962, -13.935], [-0.605, 1.666, -13.764], [-5.821, 6.001, -13.868], [-3.24, 6.3, -13.654], [1.841, 6.949, -13.693], [-1.679, 8.62, -12.941], [-3.538, 4.239, -11.786], [3.269, 7.745, -11.74], [-0.261, 3.822, -11.717], [0.367, 7.584, -11.703], [-3.538, 7.688, -11.593], [-2.186, 2.045, -11.25], [-0.69, 9.83, -11.099], [0.196, 1.873, -10.397], [-4.035, 9.685, -10.355], [-0.068, 5.747, -10.269], [-3.857, 5.869, -10.13], [-2.041, 9.711, -9.07], [1.858, 5.76, -8.912], [-1.914, 5.83, -8.834], [-1.716, 1.925, -8.873], [-5.789, 5.813, -8.806], [-1.916, 7.82, -7.569], [1.924, 7.725, -7.551], [-5.797, 3.822, -7.559], [-1.93, 3.854, -7.521], [1.923, 3.879, -7.482], [-0.004, 7.757, -6.168], [-3.872, 3.855, -6.162], [-3.844, 7.75, -6.167], [-0.001, -0.012, -6.172], [-0.01, 3.868, -6.134], [0.0, 9.673, -4.788], [-3.869, 5.804, -4.788], [-3.869, 9.673, -4.788], [0.0, 1.935, -4.788], [0.0, 5.804, -4.788], [1.935, 5.804, -3.42], [-1.935, 1.935, -3.42], [-1.935, 5.804, -3.42], [-1.935, 9.673, -3.42], [-5.804, 5.804, -3.42], [1.935, 7.738, -2.052], [-1.935, 3.869, -2.052], [-1.935, 7.738, -2.052], [-5.804, 3.869, -2.052], [1.935, 3.869, -2.052], [-3.869, 7.738, -0.684], [0.0, 0.0, -0.684], [0.0, 3.869, -0.684], [0.0, 7.738, -0.684], [-3.869, 3.869, -0.684], [-3.869, 9.673, 0.684], [0.0, 1.935, 0.684], [0.0, 5.804, 0.684], [-3.869, 1.935, 0.684], [-3.869, 5.804, 0.684], [-1.935, 5.804, 2.052], [-1.935, 9.673, 2.052], [-5.804, 5.804, 2.052], [1.935, 5.804, 2.052], [-1.935, 1.935, 2.052], [-1.935, 7.738, 3.42], [-5.804, 3.869, 3.42], [1.935, 3.869, 3.42], [1.935, 7.738, 3.42], [-1.935, 3.869, 3.42], [0.0, 3.869, 4.788], [0.0, 7.738, 4.788], [-3.869, 3.869, 4.788], [-3.869, 7.738, 4.788], [0.0, 0.0, 4.788], [-0.021, 5.825, 6.188], [-3.887, 1.932, 6.166], [-3.816, 5.793, 6.146], [-3.885, 9.698, 6.148], [0.028, 1.912, 6.147], [-5.74, 5.733, 7.481], [-1.917, 1.84, 7.483], [1.928, 5.906, 7.537], [-1.971, 9.73, 7.53], [-1.935, 5.795, 7.611], [1.95, 3.866, 8.692], [-1.959, 3.728, 8.881], [-2.119, 7.823, 8.952], [-5.75, 3.88, 8.978], [1.911, 7.79, 9.024], [0.173, 3.73, 10.184], [-4.114, 7.93, 10.299], [-1.424, 5.604, 10.3], [0.075, 0.473, 10.341], [-0.181, 7.859, 10.348], [-3.802, 3.432, 10.381], [0.9, 2.332, 12.046], [-0.225, 9.47, 12.237], [-5.257, 8.746, 12.291], [-0.199, 4.687, 12.607], [-4.19, 6.448, 12.612], [-2.819, 4.303, 12.468], [-1.542, 2.024, 12.622], [-5.391, 4.047, 12.678], [-1.59, 6.984, 12.542], [1.117, 7.135, 12.68], [3.69, 7.446, 12.582], [-2.775, 9.177, 12.721], [-0.788, 3.312, 14.834], [0.533, 5.831, 14.861], [-3.339, 7.799, 14.842], [-2.061, 10.391, 14.856], [1.825, 8.448, 14.849], [-5.948, 7.458, 14.58], [-4.668, 5.248, 14.931], [-3.366, 2.972, 14.691], [-7.216, 4.957, 14.705], [-0.738, 8.14, 14.721], [-2.073, 5.548, 14.732], [-4.667, 10.017, 14.773], [-5.433, 4.002, 17.134], [-1.554, 2.072, 17.084], [-2.844, 9.156, 17.116], [1.037, 7.225, 17.073], [-4.118, 6.594, 17.125], [-0.27, 4.644, 17.082], [-0.254, 9.482, 16.94], [-4.111, 11.418, 16.952], [-1.535, 6.903, 16.962], [-5.4, 8.804, 16.956], [-2.845, 4.326, 16.972], [-6.704, 6.268, 16.944], [-3.832, 3.198, 19.175], [0.037, 1.267, 19.185], [-1.248, 8.372, 19.175], [2.628, 6.435, 19.173], [-2.534, 5.788, 19.197], [1.322, 3.846, 19.168], [1.32, 8.685, 19.298], [-2.561, 10.629, 19.332], [0.032, 6.121, 19.272], [-3.842, 8.045, 19.363], [-1.274, 3.531, 19.298], [-5.129, 5.48, 19.337]]}}], "notes_on_the_results": {"notes": ["in 1 of its 3 cells the two crystals have mixed, so the interface isn't abrupt: the barrier there is that of the mixed layer found, and not of the contact's own crystal and face, and the interface energy includes the heat of that reaction, as far as this thin cell and short search let it go", "the search could add or remove atoms at the chemical potentials given, as if from a reservoir, and the interface energy includes what that gained; had the two crystals been their only source, with pure elements left over, the same cells would give 1.76 J/m², or less if those elements reacted in turn"]}, "run_times": ["structure search with the learned potential PET-MAD, 8 runs (125 to 199 atoms): 662 to 1,099 s each on 16 vCPUs (AMD EPYC).", "r²SCAN relaxation in our DFT code, 3 runs (128 to 179 atoms): 92 to 259 s each on 16 vCPUs (AMD EPYC, Intel Xeon).", "r²SCAN single point in our DFT code (179 atoms): 1,278 s on 16 vCPUs (AMD EPYC).", "r²SCAN single point in our DFT code, 2 runs (128 to 159 atoms): 109 to 280 s each on 16 vCPUs (AMD EPYC, Intel Xeon)."]}